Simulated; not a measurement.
{"formula": "LaPdGa2", "space_group": "Cmmm", "property": "optical response and colour of a metal", "method": {"name": "r²SCAN", "program": "dft", "known_error": "In our tests on 21 metals, its reflectance near 633 nm missed the measured one by 4 percentage points in the median, but by 19 to 28 in copper, TiN and AuAl₂, and in an earlier test by 38 in VN."}, "notes": ["The spectrum is that of independent particles, without local fields or spin–orbit coupling. The free electrons' damping isn't calculated, but taken as 0.1 eV. The transitions between bands are smeared by 0.1 eV, and their lifetimes, which would smooth peaks and dips, are left out.", "A reflectance is a flat surface's at normal incidence, and the colour is that of its mirror reflection in daylight. They and ε are means over polarisations. The film is free-standing and has that mean ε, and the sunlight is AM1.5G. The sphere is far smaller than the wavelength, and a value for a range is a mean over photon energy.", "r²SCAN misplaces the f levels of La, so the transitions from or to them are unreliable.", "The lowest plasmon is taken as the first energy at which ε₁ rises through zero with an ε₂ under 2, or under 5 if that zero is sharp. The strongest peak of energy loss can lie far higher. Over 8 eV ε₁ often grazes zero, so the plasmon can be many eV wide, and another zero could have counted. Its energy hasn't been tested against measurement."], "values": {"unscreened_plasma_energy_of_free_electrons_eV": 4.42, "least_unscreened_plasma_energy_over_polarisations_eV": 2.48, "polarisation_of_plasmon_and_onset": "along a", "lowest_plasmon_eV": 12.89, "interband_onset_eV": null, "reflectance_percent": {"450 nm": 44, "550 nm": 52, "633 nm": 59, "650 nm": 61}, "permittivity_at_633_nm": {"ε1": -3.9, "ε2": 14}, "interband_ε2": {"0.5 eV": 36, "0.75 eV": 35, "1 eV": 33, "1.25 eV": 24, "1.5 eV": 21, "2 eV": 14, "3 eV": 8.3, "5 eV": 8.2}, "plasmonic_quality_−ε1/ε2_at_633_nm": 0.28, "colour_CIELAB": {"L*": 77, "a*": 3, "b*": 8, "C*": 9}, "sunlight_absorbed_by_an_opaque_piece_percent": 41, "daylight_through_a_10_nm_film_percent": 34, "width_of_hyperbolic_range_eV": 0.0, "absorption_of_a_small_sphere_in_water_um2_per_um3": {"400 to 700 nm": 24, "700 to 1350 nm": 5.3}, "mean_interband_ε2_from_800_to_2500_nm": 30}, "structure": {"cell": {"a": 4.295, "b": 18.336, "c": 4.338}, "sites": [["La", "4i", 0, 0.3565, 0], ["Pd", "4j", 0, 0.0771, 0.5], ["Ga", "2a", 0, 0, 0], ["Ga", "2c", 0.5, 0, 0.5], ["Ga", "4j", 0, 0.2141, 0.5]], "relaxed_in": "r²SCAN", "starting_structure": "a calculated one from the Open Quantum Materials Database"}, "ground_state": {"method": "r²SCAN", "program": "dft", "energy_above_hull_meV_per_atom": 30, "magnetic_order": "none"}, "notes_on_the_results": {"notes": ["The free electrons' plasma energy is 4.42 eV (5.1 along a, 2.5 along b and 5.1 along c). The plasmon is given for light polarised along a, where the crystal conducts best. That polarisation's ε₁ first rises through zero at 2.54 eV, but with an ε₂ of 9.8 that is too damped to count as a plasmon. The lowest zero that is sharp, or has little loss, is the plasmon at 12.89 eV.", "Up to 8 eV, the mean ε₂ of the transitions between bands has a local peak of 9.6 at 4.0 eV. For light polarised along a, the ε₂ of the transitions between bands is already over 1 at 0.3 eV, the lowest energy that is looked at, so no onset is given. A clear window, in which it stays under 1 just above the plasmon, is looked for only where the plasmon lies under 5 eV.", "At 633 nm, by axis, ε is −6.7 + 8.3i along a, 2.7 + 22i along b and −7.8 + 11i along c. Depending on the polarisation, it reflects 61% along a, 53% along b and 62% along c, a contrast of 9 points.", "The absorption of a small sphere of it in water has no strong, clear peak between 0.5 and 5 eV, but rises to 58 μm² per μm³ by 5 eV. The sphere's plasmon needs ε₁ near −3.5 and a small ε₂.", "From 0.48 eV to 2.09 eV, ε₁ is negative for one polarisation and positive for another, and that is the widest of several such stretches. But to count as hyperbolic it has to be larger in size than ε₂ in both, and no such range is 0.05 eV wide. Within that stretch it comes nearest at 1.40 eV, where ε is −19 + 21i along a, 7.3 + 24i along b and −9.1 + 23i along c."]}, "run_times": {"this_property": ["r²SCAN single point with independent-particle optics (8 atoms, 360 k-points, 180-point k-mesh for the optics, 141 bands, k·p interpolation between the k-points): 99 s on 4 vCPUs (AMD EPYC)."]}}